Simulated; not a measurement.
{"formula": "ZrPt2Zn", "space_group": "Pmmn", "property": "relaxed structure and formation energy", "method": {"name": "r²SCAN", "program": "our DFT code", "known_error": "On alloys and other crystals with few anions or none in our tests, it missed measured formation enthalpies by 0.05 eV per atom and volumes by 1.5% on average. Its competing phases and elements may have used any of our builds. Put on one zero, their energies agreed within 0.13 meV per atom in nine of ten, but about one magnetic run in fifty ended in another state."}, "notes": ["A learned potential took the relaxation's first steps, and DFT finished it. No distortion of lower symmetry was looked for, except any that an order of spins or orbitals brings, so the crystal may be unstable against one.", "The values with spin–orbit coupling rest on a further run, with no atom moved. All the others leave it out. In our tests on six compounds, our DFT code and VASP differed by 0.01 eV per atom on average in the coupling's effect on the formation energy.", "The hull is built from a list of measured and predicted phases of these elements, in the same method. Most of those were relaxed by a learned potential and then loosely by DFT, which in a few left the potential's cell as it was.", "In our tests the cohesive energies of 22 transition metals missed by 0.4 eV per atom on average, and a compound carries its elements' errors in proportion.", "The states at the Fermi level are averaged over about 0.1 eV.", "The formation energy is relative to ω-Zr (lower in r²SCAN than its usual form), fcc Pt and hcp Zn."], "values": {"formation_energy_eV_per_atom": -0.978, "energy_above_hull_meV_per_atom": 0, "cohesive_energy_eV_per_atom": 5.61, "band_gap_eV": 0.0, "states_at_fermi_level_per_eV_per_atom": 0.34, "unenhanced_sommerfeld_coefficient_mJ_per_K2_per_mol_of_atoms": 0.79, "density_g_per_cm3": 14.02, "volume_Å3_per_atom": 16.19, "magnetic_order": "none", "formation_energy_with_spin_orbit_eV_per_atom": -0.956, "band_gap_with_spin_orbit_eV": 0.0, "states_at_fermi_level_with_spin_orbit_per_eV_per_atom": 0.33, "dimensions_of_bonding": 3, "is_polar": false, "nearest_neighbours_Å": {"Pt–Zn": 2.72, "Zr–Pt": 2.74}, "neighbours": {"Zr": "8 Pt (2 at 2.74, 4 at 2.84 and 2 at 2.89 Å) and 4 Zn (2 at 2.85 and 2 at 2.96 Å) [anticuboctahedron]", "Pt": "4 Zn (1 at 2.72, 2 at 2.79 and 1 at 2.91 Å), 4 Zr (1 at 2.74, 2 at 2.84 and 1 at 2.89 Å) and 4 Pt (1 at 2.84, 1 at 2.85 and 2 at 2.94 Å) [anticuboctahedron]", "Zn": "8 Pt (2 at 2.72, 4 at 2.79 and 2 at 2.91 Å) and 4 Zr (2 at 2.85 and 2 at 2.96 Å) [anticuboctahedron]"}, "lowest_mixture_of_other_formulas": [{"formula": "ZrPtZn", "space_group": "Cmcm", "share_of_atoms": 0.46, "formation_energy_eV_per_atom": -0.914, "structure_is_from": "Alexandria"}, {"formula": "ZrPt3", "space_group": "P6_3/mmc", "share_of_atoms": 0.387, "formation_energy_eV_per_atom": -1.119, "structure_is_from": "the Materials Project"}, {"formula": "Pt7Zn12", "space_group": "Pbam", "share_of_atoms": 0.153, "formation_energy_eV_per_atom": -0.542, "structure_is_from": "the Materials Project"}], "energy_above_that_mixture_meV_per_atom": -42}, "structure": {"origin_choice": 2, "cell": {"a": 4.682, "b": 5.69, "c": 4.863}, "sites": [["Zr", "2a", 0.25, 0.25, 0.1654], ["Pt", "4e", 0.25, 0.5002, 0.6834], ["Zn", "2b", 0.25, 0.75, 0.2063]], "relaxed_in": "r²SCAN", "before_relaxation": {"source": "a calculated one from the Open Quantum Materials Database", "space_group": "Pmmn", "origin_choice": 2, "cell": {"a": 4.726, "b": 5.728, "c": 4.891}, "sites": [["Zr", "2a", 0.25, 0.25, 0.1646], ["Pt", "4e", 0.25, 0.5009, 0.6824], ["Zn", "2b", 0.25, 0.75, 0.2016]]}}, "notes_on_the_results": {"notes": ["Learned potentials relaxed some other structures of this formula and put them higher, and DFT didn't calculate them. The nearest is in space group Fm-3m, and is estimated to lie about 80 meV per atom higher.", "The relaxed crystal is itself among the listed phases, one from OQMD.", "No lower state came from starting with parallel spins."]}, "run_times": {"relaxation_and_ground_state": ["The learned potential PET-MAD, first guess at the structure, which DFT may not use (8 atoms): 12 s on 4 vCPUs (AMD EPYC).", "Our DFT code, r²SCAN single point, 5 runs (8 atoms): from 9 s (72 k-points, spin-polarised) to 22 s (672 k-points) on 4 vCPUs (AMD EPYC), summing to 67 s.", "Our DFT code, r²SCAN relaxation (8 atoms, 300 k-points, 6 steps): 10 s on 16 vCPUs (AMD EPYC).", "Our DFT code, r²SCAN single point with band energies (8 atoms, 336 k-points, bands at 300 k-points): 10 s on 16 vCPUs (AMD EPYC).", "Our DFT code, r²SCAN single point with density of states (8 atoms, 180 k-points, 1,440-point k-mesh for the density of states): 9 s on 16 vCPUs (AMD EPYC).", "Our DFT code, r²SCAN+SOC single point with density of states (8 atoms, 180 k-points, 1,440-point k-mesh for the density of states): 26 s on 16 vCPUs (AMD EPYC).", "Together these used 20 vCPU-minutes."]}}